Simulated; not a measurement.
{"formula": "Pb2(VO)3(SeO3)5", "space_group": "Pnma", "property": "relaxed structure and ground state", "method": {"name": "r²SCAN+U (U = 1 eV on V)", "program": "dft", "in_general": "The crystal is relaxed with density functional theory in a plane-wave PAW code, using r²SCAN+U, with spin. That is r²SCAN, a meta-GGA functional, with Dudarev's U of 1.4 eV on Ti, 1 eV on V, 1 eV on Cr, 1.7 eV on Mn, 2.5 eV on Fe, 2.3 eV on Co, 2.4 eV on Ni, 2.7 eV on Mo and 3 eV on W. DFT starts from a learned potential's guess (PET-MAD or PET-OMat) where that lies near the starting structure, and from the starting structure too where the guess goes far. A few collinear magnetic orders are tried wherever a moment survives, and the relaxation keeps the starting symmetry unless such an order, or an order of the orbitals, lowers it. All this is at 0 K, for perfectly ordered crystals, without zero-point energy, spin–orbit coupling or long-range dispersion forces. Each U acts on the metal's d orbitals, made orthogonal to its neighbours' orbitals. Shinagawa et al. fitted the values to oxides' enthalpies and cathodes' voltages (2026, arXiv:2611.35542), and we refitted V's and Fe's to measured enthalpies, since theirs act on other orbitals and are too strong on these. With a U the d electrons can settle in several states. So where a magnetic ion's electrons have a choice of orbitals, or a magnet has little or no gap, the DFT code searches for the lowest state within the cell. Where its orbitals have less symmetry than the crystal, the atoms are free to follow. Bonding puts some charge into orbitals that are formally empty, most often under 0.4 of an electron for each orbital and spin, but up to about 0.75 in those that point at the anions around trivalent or tetravalent Mn or Ni. So a d shell's printed occupations add up to more than its ion's count, by about 0.3 for a divalent ion in an oxide, 1 for a trivalent one, 2 for a tetravalent one, and 2 to 4.5 where it is formally empty.", "caveats": ["Spin–orbit coupling, which is left out, may narrow this gap. In our tests on 186 insulators with lead, pooled over methods from PBE and r²SCAN to hybrids and G₀W₀, it took 0.3 eV off the gap in the median, and up to 1.4.", "The reference energies of O₂, F₂, Cl₂ and each metal with a U, and most values of U, were fitted to measured formation enthalpies, which may have included this crystal's."]}, "caution": "Some of these results are doubtful; see the notes after them.", "values": {"volume_Å3_per_atom": 14.78, "density_g_per_cm3": 5.02, "formation_energy_eV_per_atom": -1.51, "band_gap_eV": 2.36, "least_direct_gap_eV": 2.36, "magnetic_order": "antiferromagnetic", "net_spin_moment_μB_per_formula_unit": 0.0, "largest_atomic_spin_moment_μB": 0.72}, "structure": {"cell": {"a": 17.003, "b": 10.741, "c": 9.064}, "sites": [["Pb", "4c", 0.1908, 0.25, 0.1215], ["Pb", "4c", 0.2824, 0.25, 0.6416], ["V", "4c", 0.4776, 0.25, 0.5206], ["V", "8d", 0.1575, 0.5068, 0.4697], ["Se", "4c", 0.0616, 0.25, 0.601], ["Se", "8d", 0.0462, 0.0195, 0.1831], ["Se", "8d", 0.1862, 0.5205, 0.824], ["O", "4c", 0.04, 0.25, 0.7796], ["O", "4c", 0.4292, 0.25, 0.3681], ["O", "8d", 0.0573, 0.1159, 0.0324], ["O", "8d", 0.085, 0.6012, 0.4588], ["O", "8d", 0.0901, 0.6127, 0.1169], ["O", "8d", 0.1211, 0.0855, 0.2825], ["O", "8d", 0.1298, 0.1299, 0.603], ["O", "8d", 0.215, 0.5656, 0.649], ["O", "8d", 0.2423, 0.6227, 0.919], ["O", "8d", 0.2492, 0.6014, 0.3612]], "relaxed_in": "r²SCAN+U (U = 1 eV on V)", "starting_structure": "a measured one from the Crystallography Open Database", "before_relaxation": {"space_group": "Pnma", "cell": {"a": 17.013, "b": 10.71, "c": 9.059}, "sites": [["Pb", "4c", 0.1918, 0.25, 0.1327], ["Pb", "4c", 0.2823, 0.25, 0.644], ["V", "4c", 0.4787, 0.25, 0.5202], ["V", "8d", 0.1573, 0.5075, 0.4729], ["Se", "4c", 0.0622, 0.25, 0.6052], ["Se", "8d", 0.0455, 0.0188, 0.1835], ["Se", "8d", 0.1869, 0.519, 0.8268], ["O", "4c", 0.0421, 0.25, 0.7823], ["O", "4c", 0.4294, 0.25, 0.3704], ["O", "8d", 0.058, 0.1164, 0.0352], ["O", "8d", 0.0869, 0.605, 0.4687], ["O", "8d", 0.0887, 0.6137, 0.1181], ["O", "8d", 0.1191, 0.0821, 0.2867], ["O", "8d", 0.1292, 0.1309, 0.6037], ["O", "8d", 0.2156, 0.5633, 0.6531], ["O", "8d", 0.2422, 0.6227, 0.9207], ["O", "8d", 0.2488, 0.6019, 0.3646]]}}, "measured": ["The calculation began from the structure of COD 4315914 (Li et al., Inorganic Chemistry, 2010, doi:10.1021/ic100462r)."], "notes_on_the_results": {"notes": ["Relaxed Pb₂(VO)₃(SeO₃)₅: space group Pnma, 112 atoms in the primitive cell, 14.78 Å³ per atom, 5.02 g/cm³", "Neighbours: Pb1 has 8 O at 2.56 to 3.03 Å [2 more O at 3.23 Å]. Pb2 has 8 O at 2.47 to 2.92 Å. V1 and V2 have 6 O (1 at 1.60 to 1.61 and 5 at 1.96 to 2.25 Å) [VO₆ octahedron, uneven bonds, angles 69 to 109°]. Se1, Se2 and Se3 have 3 O at 1.66 to 1.74 Å [SeO₃ trigonal pyramid]. O1 has 1 Se at 1.66 Å and 1 V at 2.10 Å (Se–O–V 162°). O2 and O4 have 1 V at 1.60 to 1.61 Å. O3, O5, O6 and O8 have 1 Se at 1.71 to 1.73 Å, 1 V at 2.00 to 2.06 Å (Se–O–V 117 to 123°) and 1 Pb at 2.56 to 2.81 Å. O7 has 1 Se at 1.73 Å, 1 V at 1.96 Å (Se–O–V 135°) and 1 Pb at 2.92 Å. O9 has 1 Se at 1.69 Å, 1 V at 2.25 Å and 1 Pb at 2.47 Å. O10 has 1 Se at 1.74 Å, 1 V at 2.11 Å (Se–O–V 101°) and 2 Pb at 2.61 and 3.03 Å. The shortest Pb–V distance is 3.49 Å.", "Formation energy: −1.510 eV per atom, from fcc Pb (space group Fm-3m), V's fitted energy, trigonal Se (space group P3_121) and O₂'s fitted energy.", "Magnetism: undecided, since the lowest states are too close to rank with confidence. One has a net moment of 1.0 μB per formula unit, and the results here are for another, which is antiferromagnetic, with no net moment. Spins are opposed in all of the V2–V2 pairs at 5.23 Å and in half of the V1–V2 pairs at 5.35 Å. The moments within atomic spheres, whose radii are about 0.4 of each atom's shortest bond and so grow with it, are V1 ±0.72, V2 ±0.71, O2 ±0.13, O4 ±0.12 μB. A doubled cell would be over our limit of 160 atoms, so spins that are one cell apart were parallel in every start.", "This is the lowest state found from 45 collinear starts. On the structure relaxed from parallel spins, rougher runs with fewer k-points give the states these energies in meV per V, by the share of pairs that are opposed: this order (all of V2–V2 at 5.23 Å, half of V1–V2 at 5.35 Å and all of V2–V2 at 5.38 Å), −0.8; half of V2–V2 at 5.23 Å, 3/4 of V1–V2 at 5.35 Å and half of V2–V2 at 5.38 Å, −0.8; all of V2–V2 at 5.23 Å, half of V1–V2 at 5.35 Å and none of V2–V2 at 5.38 Å, −0.8; parallel, 0. With the full k-points, and relaxed only where that promised a gain, this state lies 0.8 meV per V below parallel spins. Relaxing this order promised next to no gain, so its structure is the one to which the parallel start relaxed. The gap depends on the order: in r²SCAN+U and on the same k-points, the other state, with a net moment of 1.0 μB per formula unit, has a gap that is 0.09 eV narrower. In the rougher runs, an opposed order at −0.8 meV per V has a gap in r²SCAN+U that is 0.17 eV wider than parallel spins'. The list leaves out further states, from −0.7 up.", "Occupations of the d shells' natural orbitals, out of 1 for each spin, with U = 1 eV on V: V1, majority 0.99, 0.38, 0.30, 0.29, 0.22 and minority 0.33, 0.22 × 3, 0.07; V2, majority 0.98, 0.38, 0.31, 0.30, 0.22 and minority 0.32, 0.24, 0.23, 0.21, 0.07.", "These electrons may settle in several states, and this is the lowest that a search found in this cell.", "Band gap (r²SCAN+U): 2.36 eV, direct, at Γ. The valence bands are as high at the zone-boundary point k = (0, 0.5, 0.5), to within 0.01 eV. Spin–orbit coupling, which is left out, may narrow this gap. In our tests on 186 insulators with lead, pooled over methods from PBE and r²SCAN to hybrids and G₀W₀, it took 0.3 eV off the gap in the median, and up to 1.4. Here k is in the reciprocal axes of the conventional cell.", "Spin–orbit coupling: no result, so neither the bands nor the formation energy is corrected for it. The run didn't finish."], "on_the_method": {"caveats": ["Spin–orbit coupling: no result, so neither the bands nor the formation energy is corrected for it."]}}, "run_times": {"this_calculation": ["The learned potential PET-OMat, first guess at the structure, which DFT may not use (112 atoms): 21 s on 4 vCPUs (AMD EPYC).", "r²SCAN+U single point, 55 runs (112 atoms): from 31 s (4 k-points, light settings) to 6.5 min (24 k-points, spin-polarised) on 16 vCPUs, summing to 1.7 h.", "r²SCAN+U search for the lowest filling of the orbitals, 2 runs (112 atoms, 2 k-points, spin-polarised, light settings): 45 s to 1.8 min each on 16 vCPUs.", "r²SCAN+U relaxation (112 atoms, 8 k-points, spin-polarised, 10 steps): 6.0 min on 16 vCPUs (Intel Xeon).", "r²SCAN+U single point with band energies, 2 runs (112 atoms, 24 k-points, spin-polarised): 22 min (bands at 38 k-points) and 26 min (bands at 21 k-points) on 16 vCPUs (Intel Xeon).", "r²SCAN+U+SOC single point with band energies, out of memory (112 atoms, 4 k-points, bands at 12 k-points): 25 min on 32 vCPUs (Intel Xeon).", "Together these used 55 vCPU-hours."]}}